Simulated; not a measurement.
{"formula": "GaHf3N2", "space_group": "P6_3/mmc", "property": "shifts of the vibrations at Γ with pressure", "method": {"name": "harmonic modes at Γ, from force constants by perturbation theory in r²SCAN, in cells with 2% less and more volume, with the shape and atoms relaxed", "program": "The DFT code, with our own scripts for the modes and their slopes", "known_error": "In our only test on a metal, Sb, the slope was nearly twice the measured one, while in 14 insulators without moments, half of 62 measured slopes, all under 10 cm⁻¹ per GPa, were met within 0.4."}, "notes": ["A Grüneisen parameter is −d ln ν/d ln V, and a slope is that times the frequency over the bulk modulus, both at zero pressure and 0 K.", "Under 50 cm⁻¹ neither a Grüneisen parameter nor a slope counts as a value, since a small error in the forces can change them much.", "In our tests, two codes' Grüneisen parameters differed by up to 0.15 for lines above 170 cm⁻¹, and mostly by up to 0.4 for those from 90 to 150, and none under 90 was compared. For a line near 90 cm⁻¹ that pressure softens fast, they were −5.9 and −4.4.", "In our tests on 20 non-magnetic metals in r²SCAN, 1.5 times the k-points along each axis changed the highest line's Grüneisen parameter by 3% or less in 18, and by 10 and 14% in the other two.", "The k-points can move a metal's low modes far: in our tests a denser mesh raised one by half in one metal, and made a large imaginary one real in another.", "The values leave out spin–orbit coupling."], "caution": "Some of these results are doubtful; see the notes after them.", "values": {"highest_mode_slope_cm-1_per_GPa": 3.8, "highest_mode_gruneisen_parameter": 1.41, "least_gruneisen_parameter_of_modes_from_50_cm-1": 1.36, "modes": [{"frequency_cm-1": 47, "symmetry": "E2u", "allowed_in": "neither Raman nor infrared", "gruneisen_parameter": null, "slope_cm-1_per_GPa": null, "kinetic_energy_and_motion": "Hf 95%"}, {"frequency_cm-1": 66, "symmetry": "E2g", "allowed_in": "Raman", "gruneisen_parameter": 1.7, "slope_cm-1_per_GPa": 0.6, "kinetic_energy_and_motion": "Hf 70%, Ga 29%"}, {"frequency_cm-1": 71, "symmetry": "B2u", "allowed_in": "neither Raman nor infrared", "gruneisen_parameter": 2.2, "slope_cm-1_per_GPa": 0.8, "kinetic_energy_and_motion": "Hf 95%"}, {"frequency_cm-1": 92, "symmetry": "E1g", "allowed_in": "Raman", "gruneisen_parameter": 1.8, "slope_cm-1_per_GPa": 0.8, "kinetic_energy_and_motion": "Hf 99%"}, {"frequency_cm-1": 101, "symmetry": "E1u", "allowed_in": "infrared", "gruneisen_parameter": 2.2, "slope_cm-1_per_GPa": 1.1, "kinetic_energy_and_motion": "Ga 54%, Hf 45%"}, {"frequency_cm-1": 102, "symmetry": "B1g", "allowed_in": "neither Raman nor infrared", "gruneisen_parameter": 1.5, "slope_cm-1_per_GPa": 0.8, "kinetic_energy_and_motion": "Hf 75%, Ga 25%"}, {"frequency_cm-1": 112, "symmetry": "E2u", "allowed_in": "neither Raman nor infrared", "gruneisen_parameter": 1.9, "slope_cm-1_per_GPa": 1.1, "kinetic_energy_and_motion": "Hf 100%"}, {"frequency_cm-1": 112, "symmetry": "E2g", "allowed_in": "Raman", "gruneisen_parameter": 2.7, "slope_cm-1_per_GPa": 1.6, "kinetic_energy_and_motion": "Ga 71%, Hf 29%"}, {"frequency_cm-1": 115, "symmetry": "E1u", "allowed_in": "infrared", "gruneisen_parameter": 2.4, "slope_cm-1_per_GPa": 1.4, "kinetic_energy_and_motion": "Hf 65%, Ga 35%"}, {"frequency_cm-1": 145, "symmetry": "A1g", "allowed_in": "Raman", "gruneisen_parameter": 1.6, "slope_cm-1_per_GPa": 1.1, "kinetic_energy_and_motion": "Hf 99%"}, {"frequency_cm-1": 166, "symmetry": "A2u", "allowed_in": "infrared", "gruneisen_parameter": 1.4, "slope_cm-1_per_GPa": 1.2, "kinetic_energy_and_motion": "Hf 83%, Ga 16%"}, {"frequency_cm-1": 180, "symmetry": "B2u", "allowed_in": "neither Raman nor infrared", "gruneisen_parameter": 1.4, "slope_cm-1_per_GPa": 1.3, "kinetic_energy_and_motion": "Hf 100%"}, {"frequency_cm-1": 234, "symmetry": "A2u", "allowed_in": "infrared", "gruneisen_parameter": 2.32, "slope_cm-1_per_GPa": 2.8, "kinetic_energy_and_motion": "Ga 73%, Hf 27%"}, {"frequency_cm-1": 237, "symmetry": "B1g", "allowed_in": "neither Raman nor infrared", "gruneisen_parameter": 2.28, "slope_cm-1_per_GPa": 2.8, "kinetic_energy_and_motion": "Ga 75%, Hf 24%"}, {"frequency_cm-1": 488, "symmetry": "E2u", "allowed_in": "neither Raman nor infrared", "gruneisen_parameter": 1.62, "slope_cm-1_per_GPa": 4.0, "kinetic_energy_and_motion": "N 95%; stretches Hf–N"}, {"frequency_cm-1": 491, "symmetry": "E1u", "allowed_in": "infrared", "gruneisen_parameter": 1.61, "slope_cm-1_per_GPa": 4.0, "kinetic_energy_and_motion": "N 95%; stretches Hf–N"}, {"frequency_cm-1": 499, "symmetry": "A2u", "allowed_in": "infrared", "gruneisen_parameter": 1.72, "slope_cm-1_per_GPa": 4.4, "kinetic_energy_and_motion": "N 94%; stretches Hf–N"}, {"frequency_cm-1": 506, "symmetry": "B2u", "allowed_in": "neither Raman nor infrared", "gruneisen_parameter": 1.61, "slope_cm-1_per_GPa": 4.1, "kinetic_energy_and_motion": "N 94%; stretches Hf–N"}, {"frequency_cm-1": 512, "symmetry": "B1g", "allowed_in": "neither Raman nor infrared", "gruneisen_parameter": 1.47, "slope_cm-1_per_GPa": 3.8, "kinetic_energy_and_motion": "N 99%; stretches Hf–N"}, {"frequency_cm-1": 513, "symmetry": "A1g", "allowed_in": "Raman", "gruneisen_parameter": 1.36, "slope_cm-1_per_GPa": 3.6, "kinetic_energy_and_motion": "N 99%; stretches Hf–N"}, {"frequency_cm-1": 524, "symmetry": "E1g", "allowed_in": "Raman", "gruneisen_parameter": 1.42, "slope_cm-1_per_GPa": 3.8, "kinetic_energy_and_motion": "N 99%; stretches Hf–N"}, {"frequency_cm-1": 525, "symmetry": "E2g", "allowed_in": "Raman", "gruneisen_parameter": 1.41, "slope_cm-1_per_GPa": 3.8, "kinetic_energy_and_motion": "N 99%; stretches Hf–N"}], "bulk_modulus_GPa": 196, "percent_change_of_axes_for_1_percent_of_volume": {"a": 0.31, "c": 0.38}}, "structure": {"cell": {"a": 3.181, "c": 19.28}, "sites": [["Ga", "2b", 0, 0, 0.25], ["Hf", "2a", 0, 0, 0], ["Hf", "4f", "1/3", "2/3", 0.1362], ["N", "4f", "1/3", "2/3", 0.5666]], "relaxed_in": "r²SCAN", "starting_structure": "a calculated one from the Open Quantum Materials Database"}, "ground_state": {"method": "r²SCAN", "program": "dft", "energy_above_hull_meV_per_atom": 52, "magnetic_order": "none"}, "notes_on_the_results": {"notes": ["If it's really a metal, free electrons largely hide the infrared lines.", "A separate calculation of its harmonic spectrum, by frozen waves, found no imaginary mode at its own wavevectors."]}, "run_times": {"this_property": ["r²SCAN relaxation in a fixed cell, 5 runs (12 atoms, 768 k-points): from 15 s (2 steps) to 26 s (4 steps) on 16 vCPUs (Intel Xeon), summing to 96 s.", "r²SCAN DFPT Γ-point phonons with their ground state, 3 runs (12 atoms, 768 k-points): 28 to 34 min each on 16 vCPUs (Intel Xeon), summing to 90 min.", "Together these used 25 vCPU-hours."]}}